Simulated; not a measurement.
{"formula": "AgInS2", "space_group": "I-42d", "property": "relaxed structure and ground state", "method": {"name": "MS2", "program": "VASP 6.6.1", "in_general": "The crystal is relaxed with density functional theory in VASP, a plane-wave PAW code, using MS2, a meta-GGA functional, with spin. DFT starts from a learned potential's guess (PET-MAD or PET-OMat) where that lies near the starting structure, and from the starting structure too where the guess goes far. A few collinear magnetic orders are tried wherever a moment survives, and the relaxation keeps the starting symmetry unless such an order lowers it. All this is at 0 K, for perfectly ordered crystals, without zero-point energy, spin–orbit coupling, a Hubbard U or long-range dispersion forces. VASP gives the energies, forces and stresses, and our own optimiser moves the atoms and the cell, with the stress corrected for the finite cutoff. In our tests, runs on one structure settled in states up to 0.17 eV per atom apart, and volumes were up to 8% too small."}, "structure": {"cell": {"a": 5.892, "c": 11.336}, "sites": [["Ag", "4a", 0, 0, 0], ["In", "4b", 0, 0, 0.5], ["S", "8d", 0.2614, 0.25, 0.125]], "relaxed_in": "MS2", "starting_structure": "a measured one from the Crystallography Open Database", "before_relaxation": {"space_group": "I-42d", "cell": {"a": 5.876, "c": 11.198}, "sites": [["Ag", "4a", 0, 0, 0], ["In", "4b", 0, 0, 0.5], ["S", "8d", 0.2639, 0.25, 0.125]]}}, "values": {"volume_Å3_per_atom": 24.59, "density_g_per_cm3": 4.84, "formation_energy_eV_per_atom": -0.417, "band_gap_eV": 0.68, "least_direct_gap_eV": 0.68, "magnetic_order": "none"}, "measured": ["Measured at an unlisted temperature: a = 5.876 Å and c = 11.198 Å (Vaipolin et al., Crystal Research and Technology, 1988; COD 1509402). The relaxed volume is 1.8% larger. In the measured cell, the relaxed fractional coordinates put every atom within 0.02 Å of its measured place."], "notes_on_the_results": {"notes": ["Relaxed AgInS₂: space group I-42d, 8 atoms in the primitive cell, 24.59 Å³ per atom, 4.84 g/cm³", "Neighbours: Ag has 4 S at 2.56 Å [AgS₄ tetrahedron]. In has 4 S at 2.48 Å [InS₄ tetrahedron]. S has 2 In at 2.48 Å and 2 Ag at 2.56 Å.", "Formation energy: −0.417 eV per atom, from fcc Ag (space group Fm-3m), tetragonal In (space group I4/mmm) and orthorhombic S₈ (space group Fddd).", "Magnetism: no moments survive from a start with parallel spins.", "Band gap (MS2): 0.68 eV, direct, at Γ."]}, "run_times": {"this_calculation": ["VASP, MS2 single point, 3 runs (8 atoms): from 2.3 min (3×3×3 k-mesh, spin-polarised, light settings) to 3.9 min (5×5×5 k-mesh) on 4 vCPUs, summing to 9.2 min.", "The learned potential PET-OMat, finite-difference Hessian to precondition DFT's relaxation (8 atoms): 9 s on 4 vCPUs (Intel Xeon).", "VASP, MS2 relaxation (8 atoms, 75 k-points, 3 steps): 2.6 min on 16 vCPUs (AMD EPYC).", "VASP, MS2 single point with band energies (8 atoms, 5×5×5 k-mesh, bands at 73 k-points): 10 min on 4 vCPUs (AMD EPYC).", "Together these used 2.0 vCPU-hours."]}}